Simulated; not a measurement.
{"formula": "Sc2S3", "space_group": "P-1", "property": "point defect", "of": {"defect": "Cr on Sc's site", "site": ["Sc", "2i", 0.3329, 0.8409, 0.4778]}, "method": {"name": "r²SCAN supercell at one k-point, searched from several starting structures in PBEsol, corrected for its size, and set against HSE06's band edges", "program": "VASP 6.6.1, with our DFT code for the band edges and the permittivity, and pydefect 0.10.1 for the correction", "known_error": "Twenty-nine levels of Ti to Cu, nearly all in tetrahedral semiconductors, were 0.2 eV from measured ones on average, but both in gaps of over 3.5 eV were 0.8 too high; formation energies were 0.5 eV off for Schottky and Frenkel pairs, nearly all in halides, and a like calculation of neutral oxygen vacancies was 0.8 eV off."}, "notes": ["Where Cr has a partly filled d or f shell, its levels are less sure, since r²SCAN misplaces such a shell.", "Only the nearest neighbours are listed, so longer bonds may be left out.", "The remaining notes are on the crystal's structure and ground state.", "The gap in r²SCAN is typically 20 to 30% too narrow, by our tests."], "caution": "Some of these results are doubtful; see the notes after them.", "values": {"stable_charges": null, "transition_levels": null, "formation_energy_with_fermi_level_at_valence_band_top_eV": null, "formation_energy_with_fermi_level_in_mid_gap_eV": null}, "structure": {"cell": {"a": 6.41, "b": 6.409, "c": 12.266, "alpha": 79.98, "beta": 85.02, "gamma": 60.04}, "sites": [["Sc", "1a", 0, 0, 0], ["Sc", "1g", 0, 0.5, 0.5], ["Sc", "2i", 0.3324, 0.3327, 0], ["Sc", "2i", 0.3329, 0.8409, 0.4778], ["Sc", "2i", 0.3349, 0.7474, 0.7531], ["S", "2i", 0.0086, 0.7069, 0.8806], ["S", "2i", 0.0258, 0.1134, 0.6186], ["S", "2i", 0.3214, 0.4858, 0.6185], ["S", "2i", 0.3335, 0.0309, 0.8806], ["S", "2i", 0.343, 0.6171, 0.1213], ["S", "2i", 0.3467, 0.218, 0.3815]], "relaxed_in": "r²SCAN", "starting_structure": "a guess, made by putting other elements into another crystal's structure, and relaxing or resizing it with learned potentials"}, "ground_state": {"method": "r²SCAN", "program": "our DFT code", "energy_above_hull_meV_per_atom": 12, "magnetic_order": "none"}, "notes_on_the_results": {"notes": ["Charges from +3 to −1 were calculated, in a supercell of 60 atoms whose images lie 11.1 Å apart. There, at one mean-value k-point, away from Γ, VASP relaxed 30 defect structures with PBEsol, and then, with r²SCAN, the best at each charge that the defect held. A relaxation stops, often at its first step in the second functional, once it is predicted to gain under 4 meV more in the first or 8 meV in the second, and that gain is counted. One that runs out of steps may have up to 50 meV left. The size correction (after Kumagai and Oba) uses a static permittivity of 19 to 20 by axis. Of three sites it is on the one that is lowest at a charge of +3, by 0.68 and 0.84 eV in PBEsol. Its other charges were started only there, and on another site its levels may differ. Of the five sites that Sc has, only three were calculated.", "The band edges are HSE06's, by our DFT code, 2.2 eV apart. Aligned by the mean electrostatic potential, HSE06's valence-band top lies 0.30 eV below r²SCAN's, and its conduction-band bottom 0.32 eV above r²SCAN's, whose gap is 1.61 eV with the supercell's settings. Unless it is said below, a deep level stays put while those edges move, so its depth changes by that edge's shift.", "The defect's levels aren't settled, since at a charge of −1 a run didn't finish or didn't settle.", "The study goes on without counting those runs of the defect, so none of the numbers below is settled. That leaves no calculated state at a charge of −1, though one there may be stable. It may lie far lower, so any formation energy below may be far too high, and any charge beyond those that were calculated is a guess. The states that are counted give no level in the gap.", "At a charge of 0, with three unpaired electrons and 93% of the atoms' spin on one Cr, it has 6 S at 2.46 Å, where Sc had 6 S at 2.54 to 2.64 Å.", "Formation energy, not settled: 0.14 eV with the Fermi level in mid-gap (0.14 eV at the valence-band top and 0.14 eV at the conduction-band bottom), under the conditions of growth that favour the defect most, with chemical potentials, counted from the elements at 0 K, of −0.27 eV for Cr and −3.09 eV for Sc, in equilibrium with solid ScCr₃S₆ from our own calculations.", "The remaining notes are on the crystal's structure and ground state.", "The crystal lies 12 meV per atom above another structure of this formula, one from the Materials Project in space group Fddd."]}, "run_times": {"this_property": ["Our DFT code, r²SCAN single point (20 atoms, 24 k-points): 12 s on 4 vCPUs (AMD EPYC).", "Our DFT code, HSE06 single point with band energies (20 atoms, 30 k-points, bands at 5 k-points): 3.9 min on 32 vCPUs (AMD EPYC).", "Our DFT code, r²SCAN single point with band energies (20 atoms, 60 k-points, bands at 4 k-points): 14 s on 16 vCPUs (AMD EPYC).", "Our DFT code, r²SCAN DFPT Γ-point phonons, permittivity and Born charges with their ground state (20 atoms, 40 k-points, further k-points of its own for the field's response): 1.8 min on 16 vCPUs (AMD EPYC).", "pydefect, finite-size charge corrections, 33 runs: 2 to 3 s each on 4 vCPUs, summing to 69 s.", "Its runs, timed or not, include those on the perfect crystal, and any on an element, but not those behind its hull of competing phases."]}}